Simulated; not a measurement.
{"formula": "RuV2Te6", "space_group": "C2/c", "property": "orbital make-up of the electronic states", "method": {"name": "r²SCAN+rVV10, with Löwdin's projections of the states", "program": "our DFT code", "known_error": "In our tests on 61 crystals, our DFT code and VASP agreed within 0.05 eV on a centre and 1 point on a share nine times in ten, but another choice of orbitals often changes a share by 10 to 60% of itself, and typically moves a centre by 0.1 eV, or by 0.3 for an early metal's d and 0.7 for a metal's p."}, "notes": ["Our DFT code projects the states on free atoms' orbitals, made orthogonal by Löwdin's method, and our own script averages over energy, so counts and shares are approximate.", "A shell's centre is the mean energy of the middle 80% of its filled states, over all its element's atoms, and its marks are the means around their 10% and 90% points. Its count includes its share of the bonds, so a formally empty shell has one too.", "Energies are from the Fermi level, and states are counted down to −12 eV, or −17 for V 3d, Te 5s and Te 5p. A shell may have gaps between its marks, so its centre is a mean and needn't be a level. Weight in a distant band can pull a mark far out, and the centre too.", "Densities of states are of both spins, and are converged to about 5%, except beside narrow peaks and in dips. Those at the Fermi level are averaged over about 0.1 eV, so beside a steep edge they take in its tail.", "The rest of the states lies in shells that aren't named, such as most elements' outer s, or in no orbital, as between the atoms. Most metals' empty p shells aren't projected on, so their neighbours' counts and shares take in part of that weight.", "These states are calculated without spin–orbit coupling, which would split Te 5p.", "The remaining notes are on the crystal's structure and ground state.", "r²SCAN+rVV10 can give a metal moments that are too large, or that the real one lacks, and can choose the wrong order."], "structure": {"cell": {"a": 11.689, "b": 13.682, "c": 6.474, "beta": 95.46}, "sites": [["Ru", "4e", 0, 0.044, 0.25], ["V", "8f", 0.2466, 0.0018, 0.2045], ["Te", "8f", 0.0879, 0.426, 0.0168], ["Te", "8f", 0.1041, 0.1124, 0.9334], ["Te", "8f", 0.1832, 0.149, 0.4335]], "relaxed_in": "r²SCAN+rVV10", "starting_structure": "a calculated one from the Alexandria database"}, "values": {"filled_shells": {"Ru 4d": {"electrons_per_atom": 7.5, "centre_eV": -2.47, "lower_mark_eV": -4.9, "upper_mark_eV": -0.7}, "V 3d": {"electrons_per_atom": 3.9, "centre_eV": -1.63, "lower_mark_eV": -4.5, "upper_mark_eV": -0.4}, "Te 5s": {"electrons_per_atom": 1.8, "centre_eV": -11.46, "lower_mark_eV": -12.7, "upper_mark_eV": -7.4}, "Te 5p": {"electrons_per_atom": 4.2, "centre_eV": -3.11, "lower_mark_eV": -5.4, "upper_mark_eV": -1.1}}, "states_at_the_fermi_level_per_eV_per_atom": 0.29, "mean_states_per_eV_per_atom_in_ranges_from_the_fermi_level": {"−1.5 to 0 eV": 0.8, "−0.3 to 0 eV": 0.45, "0 to 0.3 eV": 0.37, "0 to 1.5 eV": 0.53}, "shares_at_the_fermi_level_percent": {"Te 5p": 37, "V 3d": 32, "Ru 4d": 26, "Te 5s": 2, "the rest": 4}, "states_at_the_fermi_level_per_eV_per_atom_of_its_element": {"Ru 4d": 0.68, "V 3d": 0.41, "Te 5s": 0.008, "Te 5p": 0.16}}, "ground_state": {"method": "r²SCAN+rVV10", "program": "our DFT code", "energy_above_hull_meV_per_atom": 206, "magnetic_order": "antiferromagnetic"}, "notes_on_the_results": {"notes": ["Within 1.5 eV of the Fermi level the density of states, per eV and atom and averaged over about 0.1 eV, is highest (1.20) at the lower end of that range. Within 1.5 eV of the Fermi level it is lowest (0.18) at +0.60 eV."]}, "run_times": {"this_property": ["Our DFT code, r²SCAN+rVV10 single point with density of states (36 atoms, 54 k-points, 300-point k-mesh for the density of states, spin-polarised): 14 min on 16 vCPUs (Intel Xeon)."]}}